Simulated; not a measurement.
{"property": "adsorption energy", "adsorbate": "Hf(OEt)4", "adsorbate_name": "tetraethoxohafnium", "adsorbate_formula": "C8H20HfO4", "surface": "Ru(0001), with a full layer of H in fcc hollows", "series": ["Adsorption of compounds of Hf on Ru(0001), with a full layer of H in fcc hollows, changing the ligands", "Adsorption of Hf(OEt)4 on Ru(0001), changing how the surface is ended"], "definition": "The energy of the slab with one adsorbate, less those of the relaxed clean slab and the free adsorbate, so that a negative one means binding. It has no zero-point, thermal or spin–orbit term.", "method": "Plane-wave PAW DFT, with a dipole correction and Gaussian smearing of 0.2 eV, extrapolated to none. r²SCAN+rVV10 relaxed the slabs at a cutoff of 570 eV with a shifted 2×2 mesh, and their energies are single points with a shifted 3×3 mesh. rev-vdW-DF2 and vdW-DF2 each relaxed the lowest structure and its references again, with no search of its own (so a looser form may be lower in it) and with the slab scaled to its own lattice, at 510 eV (570 for vdW-DF2). The free adsorbate is in a box, at Γ with 0.01 eV of smearing, relaxed from a conformer that the learned potential OrbMol chose. The DFT code's cutoffs are the middle of a smooth edge, and its single points have its search for lower electronic states. The slab's runs have no spin.", "slab": "The slab was cut from the bulk crystal, with 4 atomic layers. The lowest 2 are held at the bulk's places. Its pattern was then repeated in a wider cell. Its cell has 100 Ru and 25 H, and one adsorbate on one side, which is 0.63 per nm².", "search": "The learned potential PET-MAD with D3 and another learned potential proposed poses from 240 starts and 48 further moves. DFT took a few steps in 11 trials, and went on to relax 5. The search was for the whole molecule, and didn't look for its reactions, whose products may lie much lower. Starts were put in contact, so a barrier may lie between the gas and a structure here.", "known_errors": "This sort of face wasn't checked against measurements. On others r²SCAN+rVV10 mostly bound small adsorbates too strongly, with mean errors of 23% for atoms, radicals and CO on bare metals, 31% for other molecules there and 41% on bare conducting compounds. Against the RPA on its own structures, on Cu, Ru, Mo and TiN, r²SCAN+rVV10 bound molecules more strongly by 0.42 eV on average (44%, in 38 cases), and atoms and radicals by 0.45 eV (12%, in 17). rev-vdW-DF2 did so by 21% and 13%. In 70 random cases, two searches that were at least as thorough as this one differed by over 0.05 eV in five (by up to 1.2 eV, or about 50%), and in a sixth only one of them found a minimum with the molecule whole. So a lower structure is missed in a few per cent or more. In 25 cases, 1.3 to 2 times the area moved the energy by 0.02 eV on average (1%), and 0.19 at most. On ten metallic faces two more held layers moved CO's and O's energies by 0.06 eV on average (2%), and by 0.13 at most.", "notes": ["The energies count from a single molecule, but its vapour can be largely dimers or larger clusters, from which it would bind less strongly."], "adsorption_energy_eV": {"r²SCAN+rVV10": -1.07, "rev-vdW-DF2": -0.86, "vdW-DF2": -0.82}, "agreement": "The 3 functionals agree on the sign. They span 0.25 eV, or 23% of r²SCAN+rVV10's value.", "lower_product_from_another_start": {"about": "So in r²SCAN+rVV10 the whole adsorbate is at best metastable. The barrier to this wasn't calculated and may be high, and other products may lie lower.", "binding": "It has become C8H21HfO4 (with H from the slab, bonded to the surface's Ru). Within the slab 3 Ru–H bonds opened.", "energy_from_the_same_zero_eV": {"r²SCAN+rVV10": -1.17, "rev-vdW-DF2": -0.88, "vdW-DF2": -0.56}}, "log10_of_the_desorption_rate_per_s": {"about": "Only an estimate, which takes the binding energy for the barrier. Its prefactor of 1e16 per second is assumed, and could be off by two or three powers of ten. Each 0.1 eV of error in the energy is about another, and r²SCAN+rVV10 mostly binds too strongly, so the true rate is probably higher, and may lie outside the range. A reaction may come first.", "150 °C": {"r²SCAN+rVV10": 3, "range_over_the_functionals": [3, 6]}, "300 °C": {"r²SCAN+rVV10": 7, "range_over_the_functionals": [7, 9]}}, "in_r²SCAN+rVV10": {"geometry": {"about": "A bond here is a distance within 0.4 Å of the sum of two covalent radii, or 0.3 Å with H.", "binding": "No atom of it is within bonding distance of the surface, and it has no ordinary hydrogen bond.", "pair_that_comes_nearest_to_a_bond_ang": {"adsorbate Hf to surface H": 2.96}, "height_of_its_lowest_O_over_the_outermost_Ru_ang": 3.35, "its_most_changed_bonds_free_and_adsorbed_ang": {"Hf–O": [[1.918, 1.944], [1.922, 1.945], [1.922, 1.908], [1.915, 1.922]]}, "largest_move_in_the_slab_but_for_H_ang": {"Ru": 0.01}, "shortest_distance_to_its_periodic_images_ang": 4.96}, "parts_of_the_energy_eV": {"straining_the_slab": 0.01, "straining_the_adsorbate": 0.1, "between_its_periodic_images_without_the_slab": -0.01, "joining_the_two_in_those_shapes": -1.17}, "rVV10's_term_within_the_whole_eV": -0.88, "bader_charges_e": {"net_on_the_adsorbate's_atoms": -0.01}, "dipole_of_the_free_adsorbate_debye": 0.96, "work_function_clean_and_covered_eV": [5.08, 4.42], "structure": {"about": "In Å, from the slab's nearest atom, with z along the outward normal.", "cell_ang": [[13.485, 0.0, 0.0], [-6.743, 11.678, 0.0], [0.0, 0.0, 31.0]], "adsorbate": ["Hf 1.37 -2.40 2.98", "C 0.35 1.15 3.07", "C -0.64 0.06 2.72", "O 0.01 -1.14 2.40", "H -0.17 2.10 3.27", "H 0.92 0.88 3.97", "H 1.05 1.31 2.25", "H -1.34 -0.11 3.55", "H -1.25 0.37 1.85", "C 4.42 0.23 2.94", "C 4.46 -1.27 2.76", "O 3.17 -1.81 2.65", "H 3.89 0.50 3.87", "H 3.89 0.70 2.11", "H 5.43 0.64 2.99", "H 4.98 -1.74 3.61", "H 5.03 -1.52 1.86", "C 3.15 -2.14 6.29", "C 1.66 -2.41 6.21", "O 1.22 -2.47 4.89", "H 3.71 -2.94 5.79", "H 3.40 -1.20 5.80", "H 3.49 -2.09 7.33", "H 1.11 -1.61 6.73", "H 1.42 -3.35 6.71", "C 2.11 -6.24 2.99", "C 0.80 -5.54 2.69", "O 1.01 -4.19 2.34", "H 2.78 -6.18 2.13", "H 2.61 -5.78 3.84", "H 1.94 -7.30 3.21", "H 0.29 -6.04 1.85", "H 0.13 -5.60 3.55"], "nearest_atoms_of_the_slab": ["H 0.00 0.00 0.00", "H 4.03 -2.37 0.01", "H -0.04 -4.69 0.01", "H 1.35 -7.03 0.01", "H -2.72 -0.03 0.02", "H 5.39 -0.01 0.01", "H 1.34 2.32 0.02", "H 2.68 -0.02 0.03", "H 2.70 -4.70 0.02", "H 4.04 -7.03 0.02", "H 6.74 -2.36 0.03", "H 4.03 2.32 0.02", "H -1.37 -7.03 0.03", "H -1.36 2.32 0.03", "Ru -0.01 -6.25 -1.01", "Ru -1.36 0.76 -1.01", "Ru 5.38 -1.58 -1.01", "H 1.35 -2.35 0.02", "H -1.37 -2.36 0.03", "Ru 4.03 0.76 -1.01", "Ru 2.69 -6.25 -1.01", "Ru 1.34 0.76 -1.01", "Ru 1.34 -3.91 -1.00", "Ru -0.01 -1.58 -1.00", "H 6.73 2.32 0.03", "H 5.38 -4.69 0.03", "Ru 2.69 -1.58 -1.00", "Ru -2.71 -1.58 -1.01"]}}, "as_the_other_functionals_relaxed_it": {"rev-vdW-DF2": {"lattice_longer_by_percent": 0.5, "distance_from_its_Hf_to_H_ang": 3.13}, "vdW-DF2": {"lattice_longer_by_percent": 3.6, "distance_from_its_H_to_Ru_ang": 3.13}}, "orbital_levels_from_the_vacuum_eV": {"about": "An empty level within 1.2 eV of the vacuum is left out.", "r²SCAN+rVV10": {"free_adsorbate": {"highest_filled": -6.16}}}, "runs_below": "They are those on the slab with its adsorbate, and any that ran out of memory. The references' had like inputs, and are left out with their warnings. The first steps were stopped after six on purpose, which the DFT code can call a failure.", "run_times": ["relaxations with a learned potential, and not DFT (158 atoms): 49 s on one shared H100.", "search for poses with the learned potential PET-MAD-S 1.6.0 and D3 (158 atoms): 1,545 s on 16 vCPUs (Intel Xeon).", "run in the DFT code that needed more memory, 14 runs: 152 to 413 s each on 8 vCPUs (AMD EPYC, Intel Xeon).", "r²SCAN+rVV10 first steps from several poses in the DFT code, 4 runs (158 atoms): 331 to 5,392 s each on 16 vCPUs (AMD EPYC, Intel Xeon).", "r²SCAN+rVV10 relaxation, 5 runs (158 atoms): 247 to 1,985 s each on 16 vCPUs (AMD EPYC, Intel Xeon).", "r²SCAN+rVV10 single point, 4 runs (158 atoms): 312 to 657 s each on 32 vCPUs (Intel Xeon).", "rev-vdW-DF2 relaxation, 2 runs (158 atoms): 481 to 1,114 s each on 16 vCPUs (AMD EPYC, Intel Xeon).", "rev-vdW-DF2 single point, 2 runs (158 atoms): 141 to 191 s each on 32 vCPUs (Intel Xeon).", "vdW-DF2 relaxation, 2 runs (158 atoms): 1,202 to 2,493 s each on 16 vCPUs (Intel Xeon).", "vdW-DF2 single point, 2 runs (158 atoms): 121 to 181 s each on 32 vCPUs (AMD EPYC, Intel Xeon)."]}